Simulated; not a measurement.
{"formula": "AgBO2", "space_group": "C2/c", "property": "band gap under pressure", "method": {"name": "r²SCAN+rVV10, from cells of slightly less and more volume with the shape and atoms relaxed, at 0 K", "program": "dft", "known_error": "In our tests of r²SCAN on nine mostly stiff crystals without moments, the gap's dE/d ln V was on average 1.0 eV from the measured one and its dE/dP 7 meV per GPa, though a soft crystal's error per GPa can be many times that."}, "notes": ["The remaining notes are on the crystal's structure and ground state.", "r²SCAN+rVV10 puts Cu's and Ag's filled d levels too high, so such a compound's gap is typically 0.8 to 1.5 eV too narrow, and can close."], "caution": "Some of these results are doubtful; see the notes after them.", "structure": {"cell": {"a": 6.25, "b": 8.13, "c": 4.022, "beta": 110.76}, "sites": [["Ag", "4e", 0, 0.1245, 0.25], ["B", "4e", 0, 0.5022, 0.25], ["O", "8f", 0.1294, 0.4054, 0.5698]], "relaxed_in": "r²SCAN+rVV10", "starting_structure": "a calculated one from the Alexandria database"}, "values": {"gap_slope_with_pressure_meV_per_GPa": 4.2, "gap_slope_with_log_volume_eV": -0.33, "least_direct_gap_slope_with_log_volume_eV": -0.98, "hydrostatic_bulk_modulus_GPa": 79.8}, "ground_state": {"method": "r²SCAN+rVV10", "program": "dft", "energy_above_hull_meV_per_atom": 87, "band_gap_eV": 1.97, "magnetic_order": "none"}, "notes_on_the_results": {"notes": ["With 2% less and more volume (steps of 0.02 in ln V), and the shape and atoms relaxed, the pressure changes by +1.70 and −1.50 GPa, which is a bulk modulus of 79.8 GPa. Each 1% of volume changes a by −0.06%, b by 0.73% and c by 0.20%, and the angles too.", "The r²SCAN+rVV10 gap changes by +7 meV when squeezed and by −6 meV when stretched, so dE/d ln V is −0.33 eV and dE/dP is 4.2 meV per GPa.", "The least direct gap changes by +21 meV when squeezed and by −18 meV when stretched, so its dE/d ln V is −0.98 eV and its dE/dP is 12.3 meV per GPa.", "A slope of under 1 eV in the volume is within the method's error, so even its sign is unsure.", "The remaining notes are on the crystal's structure and ground state.", "Another structure of this formula, one from the Materials Project in space group Pbcn, lies 85 meV per atom below the crystal."]}, "run_times": {"this_property": ["r²SCAN+rVV10 relaxation in a fixed cell, 9 runs (8 atoms, 441 k-points): from 6 s (1 step) to 12 s (3 steps) on 16 vCPUs (AMD EPYC), summing to 86 s.", "r²SCAN+rVV10 single point with band energies, 3 runs (8 atoms, 96 k-points, bands at 90 k-points): 9 to 11 s each on 4 vCPUs (AMD EPYC), summing to 30 s.", "Together these used 25 vCPU-minutes."]}}